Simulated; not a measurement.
{"formula": "BiCuSe2", "space_group": "Pnma", "property": "band gap under pressure", "method": {"name": "r²SCAN+rVV10, from cells of slightly less and more volume with the shape and atoms relaxed, at 0 K", "program": "dft", "known_error": "In our tests of r²SCAN on nine mostly stiff crystals without moments, the gap's dE/d ln V was on average 1.0 eV from the measured one and its dE/dP 7 meV per GPa, though a soft crystal's error per GPa can be many times that."}, "notes": ["The remaining notes are on the crystal's structure and ground state.", "The ground state's band edges weren't searched for again with spin–orbit coupling, so its gap with that may be too wide. The ground state's two gaps alone don't show whether spin–orbit coupling has inverted the bands.", "r²SCAN+rVV10 puts Cu's and Ag's filled d levels too high, so such a compound's gap is typically 0.6 to 1.1 eV too narrow, and can close.", "With spin–orbit coupling a gap in r²SCAN+rVV10 is usually too narrow, unless the bands are inverted, so it needn't be nearer the real one than the gap without."], "caution": "Some of these results are doubtful; see the notes after them.", "values": {"gap_slope_with_pressure_meV_per_GPa": -23.1, "gap_slope_with_log_volume_eV": 1.19, "least_direct_gap_slope_with_log_volume_eV": null, "hydrostatic_bulk_modulus_GPa": 51.3}, "structure": {"cell": {"a": 6.484, "b": 4.082, "c": 14.851}, "sites": [["Bi", "4c", 0.2299, 0.25, 0.0572], ["Cu", "4c", 0.2485, 0.25, 0.8289], ["Se", "4c", 0.1347, 0.25, 0.4002], ["Se", "4c", 0.3812, 0.25, 0.6774]], "relaxed_in": "r²SCAN+rVV10", "starting_structure": "a calculated one from the Open Quantum Materials Database"}, "ground_state": {"method": "r²SCAN+rVV10", "program": "dft", "energy_above_hull_meV_per_atom": 26, "band_gap_eV": 0.52, "band_gap_with_spin_orbit_eV": 0.36, "magnetic_order": "none"}, "notes_on_the_results": {"notes": ["With 2% less and more volume (steps of 0.02 in ln V), and the shape and atoms relaxed, the pressure changes by +1.08 and −0.97 GPa, which is a bulk modulus of 51.3 GPa. Each 1% of volume changes a by 0.37%, b by 0.27% and c by 0.36%.", "The r²SCAN+rVV10 gap changes by −21 meV when squeezed and by +27 meV when stretched, so dE/d ln V is 1.19 eV and dE/dP is −23.1 meV per GPa.", "The least direct gap changes by +32 meV when squeezed and by −21 meV when stretched. Those make no single slope. The squeezed side alone gives a dE/d ln V of −1.59 eV and the stretched side −1.07, and neither counts as a result.", "Spin–orbit coupling may invert the bands, and these values, which leave it out, could then be far off.", "The remaining notes are on the crystal's structure and ground state.", "Learned potentials relaxed some other structures of this formula and put them higher, and DFT didn't calculate them, so one may still be lower."]}, "run_times": {"this_property": ["r²SCAN+rVV10 relaxation in a fixed cell, 6 runs (16 atoms, 100 k-points): from 17 s (3 steps) to 55 s (7 steps) on 16 vCPUs (AMD EPYC), summing to 3.6 min.", "r²SCAN+rVV10 single point with band energies, 3 runs (16 atoms, 64 k-points, bands at 37 k-points): 13 to 17 s each on 16 vCPUs (AMD EPYC), summing to 44 s.", "Together these used 70 vCPU-minutes."]}}